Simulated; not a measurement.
{"material": "amorphous SiO₂/largely crystalline HfO₂ with an oxide layer of 75% Ta and 25% Ce", "family": "dipole layers between amorphous silica and largely crystalline hafnia", "design": {"dopant": "Ce", "codopant": "Ta", "share": 75}, "added_cations_1e14_per_cm2": {"Ce": 1.81, "Ta": 5.44}, "method": "Learned potentials made this structure. NEP89 quenched the two films, and PET-MAD relaxed them, and then, with every mass set to 25 u, melted the middle of the stack at 5000 K, held it at 3200 K for 4.5 ps, cooled it to 1400 K in 9 ps and then to 100 K, and relaxed it. r²SCAN at 500 eV (PAW, Γ point, dipole correction) then relaxed it for up to 12 steps, towards 0.12 eV/Å. Atoms tagged 0 stayed where the potentials put them, and those tagged 2 moved as one body. The undoped stacks' and crystalline oxides' values were calculated beforehand in the DFT code, with the same PAW files. A threshold shift is the vacuum step of a blank, which is the same stack with a layer of HfO₂, less this stack's.", "check_against_measurements": "This method missed its check: for six elements, differences between mean shifts were 0.32 V off, where 0.25 was allowed and predicting no change gives 0.44. That supports a large change's direction, and not its size. The other quantities are unchecked. No measured shift was compared for Ce.", "limits": "There is no silicon channel, gate metal or fixed charge, and the layer was put at the interface by hand. The potentials have no explicit long-range electrostatics. PET-MAD's energies favour large dipoles more than r²SCAN's do, so it probably exaggerates differences between layers. The slab's free faces can set its gap. The melt's height is fixed by an assumed volume for each oxide, which the added thickness mostly repeats.", "note": "This is one small glass. Its step scatters from glass to glass by 0.6 to 1.2 V, depending on the layer, so only the mean of many is a prediction. A state's shares are as the DFT code divides it among the atoms, and another division would give other shares.", "zero_of_the_shifts": "The blank only adds HfO₂ to HfO₂, which should shift nothing, yet its vacuum step lies 0.26 ± 0.05 V from that of the stack with no layer, for an unknown cause. So the zero of these shifts is unsure by about that much, and those from the blank were mostly more negative than the measured ones.", "threshold_shift_of_all_cells_V": {"mean": -0.377, "standard_error": 0.063, "cells": 125, "mean_from_the_stack_with_no_layer": -0.113}, "r2SCAN": {"vacuum_step_hafnia_less_silica_eV": -1.066, "slab_gap_eV": 1.969, "highest_filled_state_shares": {"O": 0.93, "Si": 0.0, "Hf": 0.04, "Ta": 0.0, "Ce": 0.02}, "lowest_empty_state_shares": {"O": 0.04, "Si": 0.0, "Hf": 0.0, "Ta": 0.0, "Ce": 0.96}, "threshold_shift_V": -0.579, "largest_force_left_eV_per_angstrom": 0.061, "dopants": {"Ce": {"effective_coordination_number": 4.39, "oxygen_bond_angstrom": 2.187, "share_of_its_oxygens_on_Si": 0.0, "share_of_its_oxygens_on_Hf": 0.5}, "Ta": {"effective_coordination_number": 5.15, "oxygen_bond_angstrom": 1.941, "share_of_its_oxygens_on_Si": 0.15, "share_of_its_oxygens_on_Hf": 0.56}}, "Si_O_Si_bridges": 46, "oxygens_on_one_Si": 4, "O_O_bonds": 0}, "structure_from_the_learned_potentials": {"cell_angstrom": [10.5, 10.5, 30.0], "elements": "O Si Si O O Si Si O O Si O O Si O O O O O Si O O O O O O O O O Si O O Si O O O Si Si O O O Si O O O Si O O Si O O Si Si Si O Si O O O O Si O O Si Si Si O Si Si O O O O O O Hf O Hf Hf O O O O Hf Hf O Hf O O O O O O Hf Hf O O Hf Hf O O Hf O O Hf Hf O O O O Hf Hf O O Hf O O Hf O O O O O Hf O O Hf O Hf O Hf O O O O Hf O O O Hf O O O O Hf Ta O O Ce Ta O Ta O O Ta Ta O O O O Ta O O Ce O O O O O O O O", "tags": "011101000001011010001111010101010000000011110111101000111001010111011001112211222121221112221211221122122221111211211122121212111222221211221121111111111111111111111111111", "positions_angstrom": [[0.079, 10.281, 7.834], [8.054, 3.193, 11.711], [7.232, 5.85, 10.768], [1.303, 3.532, 9.957], [1.404, 2.57, 7.63], [6.538, 3.327, 9.232], [5.028, 10.358, 7.199], [2.867, 2.865, 5.52], [10.083, 4.404, 7.854], [9.795, 4.608, 6.243], [2.537, 8.238, 8.603], [7.506, 2.601, 10.323], [1.362, 2.436, 6.009], [6.585, 3.084, 15.763], [3.262, 0.61, 9.978], [9.0, 10.304, 5.675], [8.458, 6.848, 10.408], [5.268, 10.115, 8.778], [1.043, 3.939, 8.43], [8.203, 4.44, 5.891], [8.514, 9.353, 9.622], [5.946, 6.634, 11.333], [1.277, 1.815, 11.948], [1.463, 6.394, 10.306], [4.459, 1.349, 6.895], [9.501, 0.706, 12.751], [0.972, 0.906, 5.619], [4.299, 8.451, 10.597], [0.024, 10.211, 6.197], [1.685, 4.555, 12.271], [4.045, 9.175, 6.666], [4.283, 1.753, 10.644], [6.815, 3.069, 7.674], [0.403, 8.743, 5.676], [2.076, 5.134, 8.036], [9.358, 0.05, 8.887], [3.682, 5.298, 8.257], [0.218, 3.483, 5.482], [10.279, 6.094, 5.793], [7.656, 1.917, 5.556], [4.398, 6.846, 10.927], [0.748, 6.907, 12.84], [5.225, 0.526, 11.266], [3.504, 2.858, 11.509], [0.621, 7.326, 6.416], [4.044, 5.692, 9.804], [7.59, 2.454, 13.101], [4.485, 9.987, 10.18], [9.134, 8.528, 12.271], [2.228, 7.192, 6.205], [8.545, 1.335, 13.908], [4.264, 2.882, 6.366], [7.805, 0.562, 6.42], [8.265, 0.832, 7.966], [10.244, 1.522, 11.566], [5.122, 2.671, 9.623], [6.769, 4.926, 9.503], [6.435, 10.212, 6.416], [4.238, 3.925, 7.624], [1.785, 6.13, 11.9], [4.31, 6.599, 7.504], [0.265, 8.545, 10.283], [3.308, 7.849, 7.214], [1.926, 3.21, 11.425], [1.16, 7.642, 9.292], [10.0, 0.92, 10.1], [7.058, 3.302, 6.104], [9.182, 8.308, 10.681], [3.333, 6.61, 12.126], [5.545, 3.432, 5.487], [0.199, 7.421, 8.0], [9.642, 3.042, 11.629], [1.652, 7.289, 20.01], [1.186, 3.119, 16.801], [4.175, 3.835, 22.992], [0.293, 3.838, 24.467], [5.662, 9.018, 20.384], [7.609, 7.197, 18.628], [5.591, 5.59, 22.509], [3.061, 5.585, 22.704], [2.735, 0.334, 24.515], [7.742, 0.198, 14.687], [6.839, 2.084, 24.093], [5.186, 5.583, 20.19], [8.312, 5.585, 22.704], [6.84, 9.083, 24.093], [9.646, 3.883, 20.74], [7.669, 2.262, 19.939], [3.791, 3.595, 16.953], [7.984, 7.333, 24.516], [5.544, 3.838, 24.464], [5.588, 2.088, 22.507], [5.714, 2.014, 20.382], [1.59, 9.082, 24.094], [9.674, 0.36, 20.889], [1.088, 7.358, 17.111], [1.59, 5.584, 24.095], [4.176, 7.335, 22.994], [7.124, 5.364, 19.891], [3.532, 7.296, 16.536], [1.59, 2.084, 24.092], [0.294, 0.338, 24.466], [7.999, 6.768, 13.906], [9.427, 3.835, 22.992], [9.426, 7.336, 22.993], [0.293, 7.339, 24.469], [0.339, 2.088, 22.509], [9.815, 9.424, 18.816], [1.679, 0.27, 20.633], [10.001, 5.916, 16.972], [8.271, 3.953, 19.064], [3.062, 9.084, 22.704], [9.403, 2.257, 14.956], [0.346, 5.685, 20.343], [7.985, 0.333, 24.515], [8.279, 0.926, 17.239], [0.525, 9.016, 20.409], [4.631, 3.736, 20.831], [2.734, 7.332, 24.517], [3.061, 2.086, 22.703], [0.98, 5.173, 18.237], [8.311, 9.085, 22.704], [3.129, 0.273, 19.213], [2.736, 3.834, 24.518], [9.958, 1.977, 18.786], [9.425, 0.336, 22.991], [7.237, 7.916, 20.403], [8.369, 0.393, 19.285], [6.79, 0.175, 20.532], [4.175, 0.335, 22.992], [5.543, 0.339, 24.465], [0.341, 5.589, 22.51], [8.312, 2.086, 22.703], [5.543, 7.338, 24.468], [3.038, 7.506, 18.426], [0.34, 9.088, 22.508], [5.843, 5.31, 14.538], [9.84, 7.404, 20.951], [6.84, 5.584, 24.094], [5.59, 9.088, 22.51], [7.104, 9.393, 18.225], [9.284, 5.895, 18.955], [7.986, 3.834, 24.517], [0.647, 2.096, 20.427], [6.912, 10.172, 16.365], [5.407, 0.727, 16.37], [5.586, 6.856, 18.422], [7.788, 4.708, 14.773], [10.136, 2.102, 16.763], [10.213, 8.752, 15.113], [5.378, 2.61, 17.054], [4.24, 9.097, 18.872], [9.089, 7.792, 17.166], [0.152, 8.995, 17.055], [2.355, 3.896, 18.318], [4.329, 0.368, 20.883], [7.684, 4.76, 11.928], [9.144, 3.882, 17.163], [7.542, 5.861, 16.749], [9.696, 7.485, 13.822], [1.796, 9.346, 18.391], [4.75, 1.478, 18.669], [5.395, 6.616, 16.082], [3.506, 5.419, 18.874], [1.664, 3.935, 20.271], [10.003, 5.802, 14.998], [4.413, 7.326, 20.87], [2.179, 2.039, 18.884], [6.358, 8.538, 15.74], [0.435, 0.376, 16.599], [6.235, 3.52, 18.447]]}, "structure_after_r2SCAN": {"cell_angstrom": [10.5, 10.5, 30.0], "elements": "O Si Si O O Si Si O O Si O O Si O O O O O Si O O O O O O O O O Si O O Si O O O Si Si O O O Si O O O Si O O Si O O Si Si Si O Si O O O O Si O O Si Si Si O Si Si O O O O O O Hf O Hf Hf O O O O Hf Hf O Hf O O O O O O Hf Hf O O Hf Hf O O Hf O O Hf Hf O O O O Hf Hf O O Hf O O Hf O O O O O Hf O O Hf O Hf O Hf O O O O Hf O O O Hf O O O O Hf Ta O O Ce Ta O Ta O O Ta Ta O O O O Ta O O Ce O O O O O O O O", "tags": "011101000001011010001111010101010000000011110111101000111001010111011001112211222121221112221211221122122221111211211122121212111222221211221121111111111111111111111111111", "positions_angstrom": [[0.079, 10.281, 7.834], [7.972, 3.251, 11.648], [7.19, 5.918, 10.711], [1.279, 3.532, 9.96], [1.404, 2.57, 7.63], [6.504, 3.39, 9.205], [5.028, 10.358, 7.199], [2.867, 2.865, 5.52], [10.083, 4.404, 7.854], [9.795, 4.608, 6.243], [2.537, 8.238, 8.603], [7.523, 2.668, 10.229], [1.362, 2.436, 6.009], [5.976, 3.461, 15.578], [3.257, 0.665, 9.943], [9.0, 10.304, 5.675], [8.463, 6.862, 10.381], [5.268, 10.115, 8.778], [1.043, 3.939, 8.43], [8.203, 4.44, 5.891], [8.5, 9.332, 9.547], [5.915, 6.729, 11.255], [1.19, 1.848, 11.973], [1.409, 6.397, 10.298], [4.459, 1.349, 6.895], [9.37, 0.814, 12.818], [0.972, 0.906, 5.619], [4.225, 8.51, 10.602], [0.024, 10.211, 6.197], [1.641, 4.578, 12.272], [4.045, 9.175, 6.666], [4.257, 1.796, 10.651], [6.815, 3.069, 7.674], [0.403, 8.743, 5.676], [2.076, 5.134, 8.036], [9.358, 0.05, 8.887], [3.682, 5.298, 8.257], [0.218, 3.483, 5.482], [10.279, 6.094, 5.793], [7.656, 1.917, 5.556], [4.348, 6.899, 10.909], [0.678, 6.928, 12.82], [5.202, 0.568, 11.258], [3.452, 2.858, 11.546], [0.621, 7.326, 6.416], [4.004, 5.716, 9.806], [7.351, 2.492, 12.946], [4.464, 10.035, 10.172], [9.124, 8.644, 12.193], [2.228, 7.192, 6.205], [8.293, 1.466, 13.854], [4.264, 2.882, 6.366], [7.805, 0.562, 6.42], [8.265, 0.832, 7.966], [10.151, 1.56, 11.608], [5.097, 2.755, 9.664], [6.726, 4.997, 9.439], [6.435, 10.212, 6.416], [4.238, 3.925, 7.624], [1.729, 6.152, 11.893], [4.31, 6.599, 7.504], [0.266, 8.582, 10.251], [3.308, 7.849, 7.214], [1.876, 3.221, 11.442], [1.154, 7.652, 9.285], [9.934, 0.913, 10.147], [7.058, 3.302, 6.104], [9.177, 8.33, 10.631], [3.274, 6.654, 12.102], [5.545, 3.432, 5.487], [0.199, 7.421, 8.0], [9.562, 3.092, 11.651], [1.154, 7.567, 19.914], [0.699, 3.358, 16.778], [3.68, 4.092, 22.93], [-0.202, 4.094, 24.404], [5.162, 9.263, 20.357], [7.096, 7.469, 18.465], [5.096, 5.847, 22.447], [2.566, 5.842, 22.642], [2.24, 0.59, 24.453], [7.466, 0.348, 14.637], [6.344, 2.341, 24.03], [4.686, 5.838, 20.112], [7.817, 5.842, 22.642], [6.345, 9.34, 24.03], [9.157, 4.159, 20.671], [7.182, 2.531, 19.926], [3.307, 3.823, 16.93], [7.489, 7.59, 24.454], [5.049, 4.095, 24.402], [5.093, 2.344, 22.445], [5.227, 2.253, 20.305], [1.095, 9.339, 24.032], [9.179, 0.62, 20.823], [0.643, 7.546, 17.134], [1.095, 5.84, 24.033], [3.682, 7.592, 22.931], [6.602, 5.604, 19.768], [3.058, 7.566, 16.44], [1.095, 2.341, 24.03], [-0.201, 0.594, 24.404], [7.871, 6.911, 13.664], [8.932, 4.092, 22.93], [8.931, 7.593, 22.93], [-0.202, 7.596, 24.406], [-0.156, 2.345, 22.447], [9.369, 9.696, 18.738], [1.196, 0.492, 20.554], [9.552, 6.165, 16.936], [7.779, 4.204, 19.007], [2.567, 9.341, 22.642], [8.993, 2.521, 14.889], [-0.157, 5.95, 20.277], [7.49, 0.59, 24.453], [7.715, 1.304, 17.188], [0.028, 9.263, 20.353], [4.156, 3.985, 20.739], [2.24, 7.588, 24.455], [2.566, 2.343, 22.641], [0.443, 5.368, 18.241], [7.816, 9.342, 22.642], [2.662, 0.52, 19.137], [2.241, 4.091, 24.456], [9.471, 2.227, 18.74], [8.93, 0.592, 22.929], [6.731, 8.161, 20.254], [7.896, 0.662, 19.194], [6.301, 0.412, 20.394], [3.68, 0.592, 22.929], [5.048, 0.596, 24.403], [-0.154, 5.846, 22.448], [7.817, 2.343, 22.64], [5.048, 7.595, 24.406], [2.596, 7.754, 18.343], [-0.155, 9.345, 22.446], [5.532, 5.73, 14.301], [9.349, 7.656, 20.891], [6.345, 5.84, 24.032], [5.095, 9.345, 22.447], [6.708, 9.635, 18.07], [8.762, 6.187, 18.877], [7.491, 4.09, 24.455], [0.168, 2.33, 20.379], [6.473, 10.403, 16.251], [4.979, 0.98, 16.22], [5.053, 7.091, 18.303], [7.396, 4.972, 14.641], [9.634, 2.37, 16.729], [10.033, 8.871, 15.02], [4.909, 2.847, 16.934], [3.787, 9.355, 18.826], [8.657, 8.07, 17.038], [-0.256, 9.222, 16.984], [1.861, 4.13, 18.293], [3.842, 0.631, 20.822], [7.59, 4.812, 11.87], [8.65, 4.15, 17.094], [7.078, 6.165, 16.599], [9.604, 7.562, 13.753], [1.371, 9.623, 18.229], [4.268, 1.72, 18.58], [4.892, 6.834, 15.95], [2.99, 5.681, 18.816], [1.187, 4.177, 20.247], [9.727, 5.948, 14.979], [3.916, 7.572, 20.803], [1.694, 2.282, 18.855], [5.845, 8.784, 15.65], [-0.14, 0.618, 16.521], [5.808, 3.731, 18.301]]}, "run_times": ["melt and quench of 2 cells with the learned potential PET-MAD, 64 runs (171 atoms): 2,213 to 5,624 s each on 4 vCPUs (AMD EPYC, Intel Xeon).", "r²SCAN relaxation, 128 runs (171 atoms): 453 to 12,162 s each on 16 vCPUs (AMD EPYC, Intel Xeon).", "HSE06 single point, 4 runs (171 atoms): 829 to 1,451 s each on 16 vCPUs (Intel Xeon)."]}